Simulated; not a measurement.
{"formula": "CuMnPtO6", "space_group": "P-31c", "property": "magnetic ground state among collinear orders", "method": {"name": "r²SCAN", "program": "dft", "known_error": "On oxides and halides that come out as metals without a U in our tests, it told rightly whether a magnet has a net moment or is an antiferromagnet in 25 of 44, and gave moments to 32 of 38 that have no magnetic order. Its competing phases and elements may have used any of our builds. Put on one zero, their energies agreed within 0.13 meV per atom in nine of ten, but about one magnetic run in fifty ended in another state."}, "notes": ["The moments are spins alone, and a site's is that within a sphere whose radius is about 0.4 of its atom's shortest bond.", "The values with spin–orbit coupling rest on a further run, with no atom moved and the spins started along c. All the others leave it out.", "r²SCAN binds monovalent Cu in oxides too weakly against divalent Cu and the metal, by about 0.1 eV for each Cu atom in our test against measurement. So it makes Cu₂O unstable against CuO and Cu, though the real one is stable.", "In our tests r²SCAN made most magnetic metals' net moments too large, a few by over half. A weak moment can be several times too large, and even a large one may not be real.", "Without a U, r²SCAN can turn an insulating oxide or halide with moments into a metal.", "The magnetic orders were compared without spin–orbit coupling, which is strong on Pt, and can change which is lowest."], "caution": "Some of these results are doubtful; see the notes after them.", "values": {"magnetic_order": "ferrimagnetic", "kind_of_order_is_decided_in_this_method": false, "net_moment_μB_per_formula_unit": 3.0, "magnetisation_T": 0.39, "site_moments_μB": {"Cu": 0.91, "Mn": [2.37, -2.43], "Pt": [0.37, 0.26], "O": [0.31, 0.23]}, "spin_polarisation_at_fermi_level_percent": -95, "whole_band_gap_of_the_insulating_spin_eV": 2.07, "with_spin_orbit": {"sizes_of_spin_moments_μB": {"Cu": 0.91, "Mn": 2.4, "Pt": {"from": 0.23, "to": 0.34}, "O": 0.26}, "net_spin_moment_μB_per_formula_unit": 2.88}, "without_it_on_the_same_k_points": {"sizes_of_spin_moments_μB": {"Cu": 0.91, "Mn": 2.4, "Pt": {"from": 0.26, "to": 0.37}, "O": 0.27}, "net_spin_moment_μB_per_formula_unit": 3.0}, "list_of_orders": [{"order": "spins opposed in half of the Cu–Mn pairs at 3.55 Å, all of the Cu–Cu pairs at 4.23 Å and all of the Mn–Mn pairs at 5.11 Å (0.2 μB on only half of the Pt)", "energy_meV_per_magnetic_atom": -13.2}, {"order": "spins opposed in half of the Cu–Mn pairs at 3.55 Å, all of the Cu–Cu pairs at 4.23 Å and none of the Mn–Mn pairs at 5.11 Å", "energy_meV_per_magnetic_atom": -12.6}, {"order": "Cu opposed to Mn (spins opposed in all of the Cu–Mn pairs at 3.55 Å, none of the Cu–Cu pairs at 4.23 Å and none of the Mn–Mn pairs at 5.11 Å)", "energy_meV_per_magnetic_atom": -11.1}, {"order": "the ground state's order (spins opposed in half of the Cu–Mn pairs at 3.55 Å, none of the Cu–Cu pairs at 4.23 Å and all of the Mn–Mn pairs at 5.11 Å)", "energy_meV_per_magnetic_atom": -11.0}, {"order": "parallel spins", "energy_meV_per_magnetic_atom": 0}]}, "structure": {"cell": {"a": 4.944, "c": 8.466}, "sites": [["Cu", "2b", 0, 0, 0], ["Mn", "2c", "1/3", "2/3", 0.25], ["Pt", "2d", "2/3", "1/3", 0.25], ["O", "12i", 0.0138, 0.3535, 0.127]], "relaxed_in": "r²SCAN", "starting_structure": "a calculated one from the Alexandria database"}, "ground_state": {"method": "r²SCAN", "program": "dft", "energy_above_hull_meV_per_atom": 117}, "notes_on_the_results": {"notes": ["By their coarse meshes of k-points, the list's energies can be several meV off.", "The polarisation is averaged over about 0.1 eV, and is negative since it favours the minority spin.", "The magnetic order is undecided, since the lowest states are too close to rank with confidence. One of them has a net moment of 4.0 μB per formula unit, and the values are for another. Spins are opposed in half of the Cu–Mn pairs at 3.55 Å and in none of the Cu–Cu pairs at 4.23 Å.", "This is the lowest state found from 27 collinear starts. The list's distances and energies, per Cu or Mn atom, are from rougher runs with fewer k-points, on the structure relaxed from parallel spins. With the two compared states relaxed and with the full k-points, this state lies 26 meV per Cu or Mn atom below parallel spins. The order that is lowest in the list ends 1.4 meV per Cu or Mn atom above this one. The list leaves out further states, from −10.9 up.", "The Mn ions lie on a symmetry axis and, by a rough count from the net moment, may have their d level partly filled, and no run started from a Jahn–Teller distortion that alternates from ion to ion. So r²SCAN could have missed a gap that needs such a distortion, or an order of the orbitals or charges.", "In its magnetic order, a distortion shifts atoms by up to 0.05 Å, which is averaged out in the structure that is given. Before that averaging, Cu has 6 O (3 at 2.00 and 3 at 2.05 Å).", "It is a half-metal, with its gap in the majority spin.", "Spin–orbit coupling takes the ground state's density of states at the Fermi level from 0.19 to 0.27 per eV per atom."]}}